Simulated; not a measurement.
{"formula": "Fe4Pd5Ag", "space_group": "P4/mmm", "property": "magnetic ground state among collinear orders", "method": {"name": "r²SCAN", "program": "dft", "known_error": "On metals of V to Ni other than oxides and halides in our tests, it told rightly whether a magnet has a net moment or is an antiferromagnet in 82 of 96, made strong magnets' net moments 14% too large on average, and gave moments to 13 of 22 that have no magnetic order. Its competing phases and elements may have used any of our builds. Put on one zero, their energies agreed within 0.13 meV per atom in nine of ten, but about one magnetic run in fifty ended in another state."}, "notes": ["The moments are spins alone, and a site's is that within a sphere whose radius is about 0.4 of its atom's shortest bond.", "A label such as Fe1 counts that element's sites, in the structure's order.", "Moments that are too large can reverse the polarisation's sign, as they do in iron.", "r²SCAN puts the magnetic metals Cr, Fe and Co too low in energy beside many of their compounds, so one that has been made can seem unstable, most of all where that element is among its competing phases.", "In our tests r²SCAN made most magnetic metals' net moments too large, a few by over half. A weak moment can be several times too large, and even a large one may not be real."], "caution": "Some of these results are doubtful; see the notes after them.", "structure": {"cell": {"a": 2.742, "c": 18.876}, "sites": [["Fe", "2g", 0, 0, 0.0976], ["Fe", "2g", 0, 0, 0.293], ["Pd", "1c", 0.5, 0.5, 0], ["Pd", "2h", 0.5, 0.5, 0.1952], ["Pd", "2h", 0.5, 0.5, 0.3872], ["Ag", "1b", 0, 0, 0.5]], "relaxed_in": "r²SCAN", "starting_structure": "a calculated one from the Alexandria database"}, "values": {"magnetic_order": "ferromagnetic", "kind_of_order_is_decided_in_this_method": false, "net_moment_μB_per_formula_unit": 14.28, "magnetisation_T": 1.17, "site_moments_μB": {"Fe1": 3.29, "Fe2": 3.31, "Pd1": 0.38, "Pd2": 0.38, "Pd3": 0.27}, "spin_polarisation_at_fermi_level_percent": -64, "list_of_orders": [{"order": "spins opposed in none of the Fe1–Fe1 pairs at 2.74 Å, none at 3.69 Å, none of the Fe1–Fe2 pairs at 3.69 Å and all of the Fe2–Fe2 pairs at 7.82 Å", "energy_meV_per_magnetic_atom": -1.7}, {"order": "parallel spins", "energy_meV_per_magnetic_atom": 0}, {"order": "spins opposed in none of the Fe1–Fe1 pairs at 2.74 Å, none at 3.69 Å, half of the Fe1–Fe2 pairs at 3.69 Å and all of the Fe2–Fe2 pairs at 7.82 Å", "energy_meV_per_magnetic_atom": 13.4}, {"order": "spins opposed in all of the Fe1–Fe1 pairs at 2.74 Å, all at 3.69 Å, all of the Fe1–Fe2 pairs at 3.69 Å and none of the Fe2–Fe2 pairs at 7.82 Å", "energy_meV_per_magnetic_atom": 139}]}, "ground_state": {"method": "r²SCAN", "program": "dft", "energy_above_hull_meV_per_atom": 14}, "notes_on_the_results": {"notes": ["By their coarse meshes of k-points, the list's energies can be several meV off.", "The polarisation is averaged over about 0.1 eV, and is negative since it favours the minority spin.", "The magnetic order is undecided, since the lowest states are too close to rank with confidence. One of them has opposed spins and no net moment, and the values are for another.", "This is the lowest state found from 29 collinear starts. The list's distances and energies, per Fe, are from rougher runs with fewer k-points, on the structure relaxed from parallel spins. With the full k-points, and relaxed only where that promised a gain, the best other state lies 3.4 meV per Fe higher. The list leaves out further states, from +15.8 up."]}}